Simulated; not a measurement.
{"formula": "Sc4Ni2GaGe4", "space_group": "C2/m", "property": "relaxed structure and formation energy", "method": {"name": "r²SCAN", "program": "dft", "known_error": "On alloys and other crystals with few anions or none in our tests, it missed measured formation enthalpies by 0.05 eV per atom and volumes by 1.5% on average. Its competing phases and elements may have used any of our builds. Put on one zero, their energies agreed within 0.13 meV per atom in nine of ten, but about one magnetic run in fifty ended in another state."}, "notes": ["A learned potential took the relaxation's first steps, and DFT finished it. No distortion of lower symmetry was looked for, except any that an order of spins or orbitals brings, so the crystal may be unstable against one.", "The hull is built from a list of measured and predicted phases of these elements, in the same method. Most of those were relaxed by a learned potential and then loosely by DFT, which in a few left the potential's cell as it was.", "In our tests the cohesive energies of 22 transition metals missed by 0.4 eV per atom on average, and a compound carries its elements' errors in proportion.", "The states at the Fermi level are averaged over about 0.1 eV.", "A label such as Sc1 counts that element's sites, in the structure's order.", "Our list of phases has no other structure of this formula, so none was compared."], "values": {"formation_energy_eV_per_atom": -0.803, "energy_above_hull_meV_per_atom": 4, "cohesive_energy_eV_per_atom": 4.78, "band_gap_eV": 0.0, "states_at_fermi_level_per_eV_per_atom": 0.35, "unenhanced_sommerfeld_coefficient_mJ_per_K2_per_mol_of_atoms": 0.83, "density_g_per_cm3": 5.94, "volume_Å3_per_atom": 16.71, "magnetic_order": "none", "dimensions_of_bonding": 3, "is_polar": false, "nearest_neighbours_Å": {"Ni–Ge": 2.36, "Ga–Ge": 2.7, "Sc–Ge": 2.72, "Sc–Ni": 2.78}, "neighbours": {"Sc1": "5 Ge (2 at 2.72 and 3 at 2.80 Å), 3 Ni (1 at 2.95 and 2 at 3.27 Å), 2 Ga at 3.13 Å and 5 Sc at 3.32 to 3.53 Å", "Sc2": "3 Ni (1 at 2.78 and 2 at 2.93 Å), 6 Ge (2 at 2.83, 2 at 2.86 and 2 at 2.94 Å), 2 Ga at 3.16 Å and 4 Sc at 3.35 to 3.53 Å [1 more Ge at 3.41 Å]", "Ni": "4 Ge (3 at 2.36 and 1 at 2.42 Å), 4 Sc (1 at 2.78, 2 at 2.93 and 1 at 2.95 Å) and 2 Ni at 2.82 Å", "Ga": "4 Ge (2 at 2.70 and 2 at 2.79 Å) and 8 Sc (4 at 3.13 and 4 at 3.16 Å) [cuboctahedron]", "Ge1": "1 Ni at 2.36 Å, 1 Ge at 2.46 Å, 1 Ga at 2.70 Å and 6 Sc (2 at 2.72, 2 at 2.83 and 2 at 2.94 Å)", "Ge2": "3 Ni (2 at 2.36 and 1 at 2.42 Å), 1 Ga at 2.79 Å and 5 Sc (3 at 2.80 and 2 at 2.86 Å)"}, "shortest_distances_of_other_pairs_Å": {"Ga–Ga": 4.0}, "lowest_mixture_of_other_formulas": [{"formula": "ScGe", "space_group": "Cmcm", "share_of_atoms": 0.485, "formation_energy_eV_per_atom": -0.895, "structure_is_from": "the Materials Project"}, {"formula": "ScNiGe", "space_group": "Pnma", "share_of_atoms": 0.364, "formation_energy_eV_per_atom": -0.849, "structure_is_from": "the Materials Project"}, {"formula": "Ni2Ga3", "space_group": "P-3m1", "share_of_atoms": 0.151, "formation_energy_eV_per_atom": -0.426, "structure_is_from": "the Materials Project"}], "energy_above_that_mixture_meV_per_atom": 4}, "structure": {"cell": {"a": 14.511, "b": 3.999, "c": 6.656, "beta": 107.88}, "sites": [["Sc", "4i", 0.3461, 0, 0.0652], ["Sc", "4i", 0.4147, 0, 0.6214], ["Ni", "4i", 0.2229, 0, 0.6204], ["Ga", "2a", 0, 0, 0], ["Ge", "4i", 0.068, 0, 0.6648], ["Ge", "4i", 0.1946, 0, 0.2431]], "relaxed_in": "r²SCAN", "before_relaxation": {"source": "a guess, made by putting other elements into another crystal's structure, and relaxing or resizing it with learned potentials", "space_group": "C2/m", "cell": {"a": 14.493, "b": 4.02, "c": 6.623, "beta": 107.64}, "sites": [["Sc", "4i", 0.3472, 0, 0.0643], ["Sc", "4i", 0.4136, 0, 0.6183], ["Ni", "4i", 0.2226, 0, 0.6197], ["Ga", "2a", 0, 0, 0], ["Ge", "4i", 0.0676, 0, 0.6662], ["Ge", "4i", 0.1946, 0, 0.243]]}}, "notes_on_the_results": {"notes": ["The formation energy is relative to hcp Sc (ferromagnetic in r²SCAN, unlike the real metal; the moments lower that metal by about 40 meV per Sc atom), ferromagnetic fcc Ni, α-Ga and diamond Ge.", "The relaxed crystal is itself among the listed phases, one built by analogy with a form of Lu₄Ni₂GaGe₄.", "No lower state came from starting with parallel or opposed spins."]}, "run_times": {"relaxation_and_ground_state": ["The learned potential PET-OMat, first guess at the structure, which DFT may not use (11 atoms): 9 s on 4 vCPUs (AMD EPYC).", "r²SCAN single point, 5 runs (11 atoms): from 13 s (200 k-points, light settings) to 28 s (60 k-points, spin-polarised) on 4 vCPUs (AMD EPYC), summing to 86 s.", "r²SCAN single point, 9 runs: from 8 s (11 atoms, 200 k-points, spin-polarised, light settings) to 28 s (22 atoms, 96 k-points, spin-polarised, light settings) on 16 vCPUs (AMD EPYC), summing to 2.4 min.", "r²SCAN relaxation (11 atoms, 225 k-points, 6 steps): 16 s on 16 vCPUs (AMD EPYC).", "r²SCAN single point with band energies (11 atoms, 240 k-points, bands at 366 k-points): 17 s on 16 vCPUs (AMD EPYC).", "Together these used 54 vCPU-minutes."]}}